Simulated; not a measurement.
{"formula": "CoSi", "space_group": "P2_13", "property": "relaxed structure and ground state", "method": {"name": "OFR2", "program": "VASP 6.6.1", "in_general": "The crystal is relaxed with density functional theory in VASP, a plane-wave PAW code, using OFR2, a meta-GGA functional that takes the density's Laplacian in place of the orbitals' kinetic energy, with spin. DFT starts from a learned potential's guess (PET-MAD or PET-OMat) where that lies near the starting structure, and from the starting structure too where the guess goes far. A few collinear magnetic orders are tried wherever a moment survives, and the relaxation keeps the starting symmetry unless such an order lowers it. All this is at 0 K, for perfectly ordered crystals, without zero-point energy, spin–orbit coupling, a Hubbard U or long-range dispersion forces. VASP gives the energies, forces and stresses, and our own optimiser moves the atoms and the cell, with the stress corrected for the finite cutoff. In our tests 14 of 17 magnets with up to four atoms gave a result, for 4 to 38 core-hours each, and most larger ones hadn't after three hours on 16 CPUs. Its stress missed its energy's slope by enough to move the volumes of elemental H, Mn and Fe by 4 to 5%, and its forces on Zr were noisy by up to 0.08 eV/Å. Two elements that it doesn't take here converged in it to energies that seem too low by over 0.1 eV per atom, and a compound could do the same.", "caveats": ["In our tests this functional took one or more elements, which it isn't run on, to energies that seem too low by over 0.1 eV per atom. A compound could do the same."]}, "values": {"volume_Å3_per_atom": 10.53, "density_g_per_cm3": 6.86, "formation_energy_eV_per_atom": -0.567, "band_gap_eV": 0.0, "magnetic_order": "none"}, "structure": {"cell": {"a": 4.384}, "sites": [["Co", "4a", 0.1043, 0.1043, 0.1043], ["Si", "4a", 0.4066, 0.4066, 0.4066]], "relaxed_in": "OFR2", "starting_structure": "a measured one from the Crystallography Open Database", "before_relaxation": {"space_group": "P2_13", "cell": {"a": 4.438}, "sites": [["Co", "4a", 0.11, 0.11, 0.11], ["Si", "4a", 0.407, 0.407, 0.407]]}}, "measured": ["Measured at an unlisted temperature: a = 4.438 Å (Boren, Arkiv foer Kemi, Mineralogi och Geologi, A 11, 1, 1933; COD 1010036). Cells that old were often given in kX units, and so may be 0.2% too short. The relaxed volume is 3.6% smaller. In the measured cell, the relaxed fractional coordinates put every atom within 0.05 Å of its measured place."], "notes_on_the_results": {"notes": ["Relaxed CoSi: space group P2_13, 8 atoms in the primitive cell, 10.53 Å³ per atom, 6.86 g/cm³", "Neighbours: Co has 7 Si (1 at 2.30, 3 at 2.31 and 3 at 2.40 Å) and 6 Co at 2.70 Å. Si has 7 Co (1 at 2.30, 3 at 2.31 and 3 at 2.40 Å) and 6 Si at 2.71 Å.", "Formation energy: −0.567 eV per atom, from ferromagnetic hcp Co (space group P6_3/mmc) and Si (space group Fd-3m).", "Magnetism: no moments. No lower state came from starting with parallel or opposed spins.", "Band gap (OFR2): none, as the valence and conduction bands overlap, by at least 0.21 eV. The density of states at the Fermi level, averaged over about 0.1 eV, is 0.15 per eV per atom."]}, "run_times": {"this_calculation": ["The learned potential PET-OMat, first guess at the structure, which DFT may not use (8 atoms): 12 s on 4 vCPUs (AMD EPYC).", "VASP, OFR2 single point, 6 runs (8 atoms): from 41 s (250 k-points, light settings) to 2.7 min (9×9×9 k-mesh) on 4 vCPUs, summing to 8.1 min.", "VASP, OFR2 single point, 5 runs (spin-polarised, light settings): from 3.0 min (8 atoms, 250 k-points) to 12 min (16 atoms, 216 k-points) on 16 vCPUs (AMD EPYC), summing to 37 min.", "The learned potential PET-OMat, finite-difference Hessian to precondition DFT's relaxation (8 atoms): 11 s on 4 vCPUs (AMD EPYC).", "VASP, OFR2 relaxation (8 atoms, 250 k-points, 4 steps): 2.3 min on 16 vCPUs (AMD EPYC).", "VASP, OFR2 single point with band energies (8 atoms, 9×9×9 k-mesh, bands at 351 k-points): 2.6 min on 16 vCPUs (Intel Xeon).", "Together these used 12 vCPU-hours."]}}